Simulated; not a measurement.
{"series": "Sb on Sn in SnO₂", "what_changes": "the dopant's concentration, and with it the shape of its ordered array", "about": "These values are gathered from the members' own records, and the series may have further members that aren't given here. A pair of members is compared in the methods that have both. The methods disagree on it if two put it in opposite orders, each by more than any stated margin, and it's otherwise too close to tell if one is within that margin. Signs are counted likewise. A percentage is null where the mean size is within the margin. Agreement between methods doesn't show that they're right.", "quantities": [{"quantity": "free electrons for each dopant, with holes negative", "methods_and_checks": ["Plane-wave PAW calculations in VASP 6.6.1 (our patched build) of ordered supercells with the undoped lattice, on r²SCAN's structures (with rVV10 in a layered host), with no spin–orbit coupling. Our own script unfolds their bands onto the host's."], "members": [{"member": "2.08% of the Sn sites (5.7×10²⁰ cm⁻³)", "r²SCAN": 1.0, "TASK": 1.0, "LAK": 1.0}, {"member": "3.12% of the Sn sites (8.6×10²⁰ cm⁻³)", "HSE06": 1.0, "r²SCAN": 1.0, "TASK": 1.0, "LAK": 1.0}, {"member": "4.17% of the Sn sites (1.1×10²¹ cm⁻³)", "note": "In HSE06, r²SCAN, TASK and LAK its effect on the Fermi level is uncertain.", "HSE06": 1.0, "r²SCAN": 1.0, "TASK": 1.0, "LAK": 1.0}, {"member": "6.25% of the Sn sites (1.7×10²¹ cm⁻³)", "HSE06": 1.0, "r²SCAN": 1.0, "TASK": 1.0, "LAK": 1.0}], "agreement": {"margin": 0.15, "all methods": {"on_each_member's_sign": {"agree": 4, "disagree": 0}, "on_each_pair's_order": {"agree": 0, "disagree": 0, "too_close_to_tell": 6}}, "TASK against r²SCAN": {"on_each_member's_sign": {"agree": 4, "disagree": 0}, "on_each_pair's_order": {"agree": 0, "disagree": 0, "too_close_to_tell": 6}, "mean_difference": 0.0, "mean_absolute_difference_as_percent_of_the_mean_size": 0.0, "mean_absolute_difference_in_changes_between_members_as_percent_of_their_mean_size": null}, "LAK against r²SCAN": {"on_each_member's_sign": {"agree": 4, "disagree": 0}, "on_each_pair's_order": {"agree": 0, "disagree": 0, "too_close_to_tell": 6}, "mean_difference": 0.0, "mean_absolute_difference_as_percent_of_the_mean_size": 0.0, "mean_absolute_difference_in_changes_between_members_as_percent_of_their_mean_size": null}, "HSE06 against r²SCAN": {"on_each_member's_sign": {"agree": 3, "disagree": 0}, "on_each_pair's_order": {"agree": 0, "disagree": 0, "too_close_to_tell": 3}, "mean_difference": 0.0, "mean_absolute_difference_as_percent_of_the_mean_size": 0.0, "mean_absolute_difference_in_changes_between_members_as_percent_of_their_mean_size": null}}}, {"quantity": "the change in the gap between the host's band edges, at the undoped lattice, in eV", "methods_and_checks": ["Plane-wave PAW calculations in VASP 6.6.1 (our patched build) of ordered supercells with the undoped lattice, on r²SCAN's structures (with rVV10 in a layered host), with no spin–orbit coupling. Our own script unfolds their bands onto the host's. None of these functionals has the carriers' dynamical screening, which narrows a real doped crystal's gap, and only the hybrid has part of their exchange. The gap's narrowing by carriers missed our check: for Si in β-Ga₂O₃ and Zn in GaAs, HSE06 gave only about 12% of that inferred from measurements, and the meta-GGAs about 5%. For 11 isovalent dopants in tetrahedral hosts and In₂O₃, HSE06's change of gap, with the lattice free, always had the measured sign, and a median error of 0.02 eV, or 18% (15 to 34% in the meta-GGAs). It missed our check on the differences between one host's dopants. The array's shape matters. For 147 dopants in two shapes of cell, scaled to one concentration, r²SCAN's change of gap differed by a median of 0.012 eV (28% of it), and for one in ten by over 0.04 eV, or more than its own size. The edges are the host's own, at Γ and at Γ, and each is the mean of any states that the dopant splits, at one k-point of the cell. Its own states, a split-off one or another valley may lie further into the gap."], "members": [{"member": "2.08% of the Sn sites (5.7×10²⁰ cm⁻³)", "r²SCAN": -0.077, "TASK": -0.099, "LAK": -0.08}, {"member": "3.12% of the Sn sites (8.6×10²⁰ cm⁻³)", "HSE06": -0.191, "r²SCAN": -0.108, "TASK": -0.14, "LAK": -0.111}, {"member": "4.17% of the Sn sites (1.1×10²¹ cm⁻³)", "note": "In HSE06, r²SCAN, TASK and LAK its effect on the Fermi level is uncertain.", "HSE06": -0.239, "r²SCAN": -0.132, "TASK": -0.17, "LAK": -0.135}, {"member": "6.25% of the Sn sites (1.7×10²¹ cm⁻³)", "HSE06": -0.344, "r²SCAN": -0.197, "TASK": -0.253, "LAK": -0.202}], "agreement": {"margin": 0.01, "all methods": {"on_each_member's_sign": {"agree": 4, "disagree": 0}, "on_each_pair's_order": {"agree": 6, "disagree": 0}}, "TASK against r²SCAN": {"on_each_member's_sign": {"agree": 4, "disagree": 0}, "on_each_pair's_order": {"agree": 6, "disagree": 0}, "mean_difference": -0.037, "mean_absolute_difference_as_percent_of_the_mean_size": 28.8, "mean_absolute_difference_in_changes_between_members_as_percent_of_their_mean_size": 28.1}, "LAK against r²SCAN": {"on_each_member's_sign": {"agree": 4, "disagree": 0}, "on_each_pair's_order": {"agree": 6, "disagree": 0}, "mean_difference": -0.0035, "mean_absolute_difference_as_percent_of_the_mean_size": 2.7, "mean_absolute_difference_in_changes_between_members_as_percent_of_their_mean_size": 1.6}, "HSE06 against r²SCAN": {"on_each_member's_sign": {"agree": 3, "disagree": 0}, "on_each_pair's_order": {"agree": 3, "disagree": 0}, "mean_difference": -0.112, "mean_absolute_difference_as_percent_of_the_mean_size": 77.1, "mean_absolute_difference_in_changes_between_members_as_percent_of_their_mean_size": 71.9}}}, {"quantity": "the change in the gap once the lattice is free, in eV", "methods_and_checks": ["Plane-wave PAW calculations in VASP 6.6.1 (our patched build) of ordered supercells with the undoped lattice, on r²SCAN's structures (with rVV10 in a layered host), with no spin–orbit coupling. Our own script unfolds their bands onto the host's. None of these functionals has the carriers' dynamical screening, which narrows a real doped crystal's gap, and only the hybrid has part of their exchange. The gap's narrowing by carriers missed our check: for Si in β-Ga₂O₃ and Zn in GaAs, HSE06 gave only about 12% of that inferred from measurements, and the meta-GGAs about 5%. For 11 isovalent dopants in tetrahedral hosts and In₂O₃, HSE06's change of gap, with the lattice free, always had the measured sign, and a median error of 0.02 eV, or 18% (15 to 34% in the meta-GGAs). It missed our check on the differences between one host's dopants. The array's shape matters. For 147 dopants in two shapes of cell, scaled to one concentration, r²SCAN's change of gap differed by a median of 0.012 eV (28% of it), and for one in ten by over 0.04 eV, or more than its own size. The edges are the host's own, at Γ and at Γ, and each is the mean of any states that the dopant splits, at one k-point of the cell. Its own states, a split-off one or another valley may lie further into the gap. To that is added the undoped host's change of gap, in r²SCAN, under the strain that would free the doped cell."], "members": [{"member": "2.08% of the Sn sites (5.7×10²⁰ cm⁻³)", "r²SCAN": -0.111, "TASK": -0.133, "LAK": -0.114}, {"member": "3.12% of the Sn sites (8.6×10²⁰ cm⁻³)", "HSE06": -0.241, "r²SCAN": -0.158, "TASK": -0.191, "LAK": -0.162}, {"member": "4.17% of the Sn sites (1.1×10²¹ cm⁻³)", "note": "In HSE06, r²SCAN, TASK and LAK its effect on the Fermi level is uncertain.", "HSE06": -0.305, "r²SCAN": -0.197, "TASK": -0.236, "LAK": -0.201}, {"member": "6.25% of the Sn sites (1.7×10²¹ cm⁻³)", "HSE06": -0.44, "r²SCAN": -0.293, "TASK": -0.35, "LAK": -0.298}], "agreement": {"margin": 0.01, "all methods": {"on_each_member's_sign": {"agree": 4, "disagree": 0}, "on_each_pair's_order": {"agree": 6, "disagree": 0}}, "TASK against r²SCAN": {"on_each_member's_sign": {"agree": 4, "disagree": 0}, "on_each_pair's_order": {"agree": 6, "disagree": 0}, "mean_difference": -0.0377, "mean_absolute_difference_as_percent_of_the_mean_size": 19.9, "mean_absolute_difference_in_changes_between_members_as_percent_of_their_mean_size": 19.0}, "LAK against r²SCAN": {"on_each_member's_sign": {"agree": 4, "disagree": 0}, "on_each_pair's_order": {"agree": 6, "disagree": 0}, "mean_difference": -0.004, "mean_absolute_difference_as_percent_of_the_mean_size": 2.1, "mean_absolute_difference_in_changes_between_members_as_percent_of_their_mean_size": 1.0}, "HSE06 against r²SCAN": {"on_each_member's_sign": {"agree": 3, "disagree": 0}, "on_each_pair's_order": {"agree": 3, "disagree": 0}, "mean_difference": -0.113, "mean_absolute_difference_as_percent_of_the_mean_size": 52.2, "mean_absolute_difference_in_changes_between_members_as_percent_of_their_mean_size": 47.4}}}, {"quantity": "the Fermi level's depth into the conduction band, in eV", "methods_and_checks": ["Plane-wave PAW calculations in VASP 6.6.1 (our patched build) of ordered supercells with the undoped lattice, on r²SCAN's structures (with rVV10 in a layered host), with no spin–orbit coupling. Our own script unfolds their bands onto the host's. The rise of the absorption edge, or of the Fermi level over the valence edge, missed our check: for 10 donors in oxides and GaN, HSE06's was always above the measured one, by a median of 0.24 eV, or 82%, and the meta-GGAs' by 0.23 to 0.29 eV. It had the right order in 39 of the 41 pairs of one lab's samples that differ by over 0.05 eV. Between two shapes of cell, for 120 donors and acceptors in r²SCAN, the dopant's effect on the Fermi level differed by a median of 0.006 eV (2% of its depth), and for one in ten by over 0.04 eV (9%). Its effect on the mass differed by under 4% of the mass for nine in ten."], "members": [{"member": "2.08% of the Sn sites (5.7×10²⁰ cm⁻³)", "r²SCAN": 0.89, "TASK": 0.809, "LAK": 0.85}, {"member": "3.12% of the Sn sites (8.6×10²⁰ cm⁻³)", "HSE06": 1.143, "r²SCAN": 1.102, "TASK": 1.01, "LAK": 1.058}, {"member": "4.17% of the Sn sites (1.1×10²¹ cm⁻³)", "note": "In HSE06, r²SCAN, TASK and LAK its effect on the Fermi level is uncertain.", "HSE06": 1.35, "r²SCAN": 1.289, "TASK": 1.194, "LAK": 1.241}, {"member": "6.25% of the Sn sites (1.7×10²¹ cm⁻³)", "HSE06": 1.637, "r²SCAN": 1.554, "TASK": 1.445, "LAK": 1.505}], "agreement": {"margin": 0.03, "all methods": {"on_each_member's_sign": {"agree": 4, "disagree": 0}, "on_each_pair's_order": {"agree": 6, "disagree": 0}}, "TASK against r²SCAN": {"on_each_member's_sign": {"agree": 4, "disagree": 0}, "on_each_pair's_order": {"agree": 6, "disagree": 0}, "mean_difference": -0.0943, "mean_absolute_difference_as_percent_of_the_mean_size": 7.8, "mean_absolute_difference_in_changes_between_members_as_percent_of_their_mean_size": 4.0}, "LAK against r²SCAN": {"on_each_member's_sign": {"agree": 4, "disagree": 0}, "on_each_pair's_order": {"agree": 6, "disagree": 0}, "mean_difference": -0.0453, "mean_absolute_difference_as_percent_of_the_mean_size": 3.7, "mean_absolute_difference_in_changes_between_members_as_percent_of_their_mean_size": 1.4}, "HSE06 against r²SCAN": {"on_each_member's_sign": {"agree": 3, "disagree": 0}, "on_each_pair's_order": {"agree": 3, "disagree": 0}, "mean_difference": 0.0617, "mean_absolute_difference_as_percent_of_the_mean_size": 4.7, "mean_absolute_difference_in_changes_between_members_as_percent_of_their_mean_size": 9.3}}}, {"quantity": "the electrons' optical mass, in free electron masses", "methods_and_checks": ["Plane-wave PAW calculations in VASP 6.6.1 (our patched build) of ordered supercells with the undoped lattice, on r²SCAN's structures (with rVV10 in a layered host), with no spin–orbit coupling. Our own script unfolds their bands onto the host's. The masses missed our check against measured plasma energies: for 10 pairs of host and dopant, HSE06's median error was 32%, and the meta-GGAs' 19 to 34%. In HSE06, Mo in In₂O₃ got no mass, and counts as a miss. P in Ge was within 1%, Sn in In₂O₃ about 10% too light, C in GaAs 45% too heavy, and Nb in SrTiO₃ 65% too light. Two labs' masses for Al in ZnO themselves differ by a factor of 1.8. Between two shapes of cell, for 120 donors and acceptors in r²SCAN, the dopant's effect on the Fermi level differed by a median of 0.006 eV (2% of its depth), and for one in ten by over 0.04 eV (9%). Its effect on the mass differed by under 4% of the mass for nine in ten."], "members": [{"member": "2.08% of the Sn sites (5.7×10²⁰ cm⁻³)", "r²SCAN": 0.345, "TASK": 0.361, "LAK": 0.352}, {"member": "3.12% of the Sn sites (8.6×10²⁰ cm⁻³)", "HSE06": 0.354, "r²SCAN": 0.378, "TASK": 0.39, "LAK": 0.382}, {"member": "4.17% of the Sn sites (1.1×10²¹ cm⁻³)", "note": "In HSE06, r²SCAN, TASK and LAK its effect on the Fermi level is uncertain.", "HSE06": 0.373, "r²SCAN": 0.402, "TASK": 0.41, "LAK": 0.404}, {"member": "6.25% of the Sn sites (1.7×10²¹ cm⁻³)", "HSE06": 0.416, "r²SCAN": 0.452, "TASK": 0.454, "LAK": 0.451}], "agreement": {"margin": 0.03, "all methods": {"on_each_member's_sign": {"agree": 4, "disagree": 0}, "on_each_pair's_order": {"agree": 4, "disagree": 0, "too_close_to_tell": 2}}, "TASK against r²SCAN": {"on_each_member's_sign": {"agree": 4, "disagree": 0}, "on_each_pair's_order": {"agree": 4, "disagree": 0, "too_close_to_tell": 2}, "mean_difference": 0.0095, "mean_absolute_difference_as_percent_of_the_mean_size": 2.4, "mean_absolute_difference_in_changes_between_members_as_percent_of_their_mean_size": 13.3}, "LAK against r²SCAN": {"on_each_member's_sign": {"agree": 4, "disagree": 0}, "on_each_pair's_order": {"agree": 4, "disagree": 0, "too_close_to_tell": 2}, "mean_difference": 0.003, "mean_absolute_difference_as_percent_of_the_mean_size": 0.9, "mean_absolute_difference_in_changes_between_members_as_percent_of_their_mean_size": 7.5}, "HSE06 against r²SCAN": {"on_each_member's_sign": {"agree": 3, "disagree": 0}, "on_each_pair's_order": {"agree": 2, "disagree": 0, "too_close_to_tell": 1}, "mean_difference": -0.0297, "mean_absolute_difference_as_percent_of_the_mean_size": 7.2, "mean_absolute_difference_in_changes_between_members_as_percent_of_their_mean_size": 16.2}}}, {"quantity": "the electrons' optical mass over that of the undoped host's rigid bands with as many, less one, in %", "methods_and_checks": ["Plane-wave PAW calculations in VASP 6.6.1 (our patched build) of ordered supercells with the undoped lattice, on r²SCAN's structures (with rVV10 in a layered host), with no spin–orbit coupling. Our own script unfolds their bands onto the host's. Between two shapes of cell, for 120 donors and acceptors in r²SCAN, the dopant's effect on the Fermi level differed by a median of 0.006 eV (2% of its depth), and for one in ten by over 0.04 eV (9%). Its effect on the mass differed by under 4% of the mass for nine in ten."], "members": [{"member": "2.08% of the Sn sites (5.7×10²⁰ cm⁻³)", "r²SCAN": 0.0, "TASK": 1.0, "LAK": 0.0}, {"member": "3.12% of the Sn sites (8.6×10²⁰ cm⁻³)", "HSE06": -2.0, "r²SCAN": 0.0, "TASK": 1.0, "LAK": 0.0}, {"member": "4.17% of the Sn sites (1.1×10²¹ cm⁻³)", "note": "In HSE06, r²SCAN, TASK and LAK its effect on the Fermi level is uncertain.", "HSE06": -3.0, "r²SCAN": -1.0, "TASK": -1.0, "LAK": -1.0}, {"member": "6.25% of the Sn sites (1.7×10²¹ cm⁻³)", "HSE06": -3.0, "r²SCAN": 0.0, "TASK": -1.0, "LAK": -1.0}], "agreement": {"margin": 8.0, "all methods": {"on_each_member's_sign": {"agree": 0, "disagree": 0, "too_close_to_tell": 4}, "on_each_pair's_order": {"agree": 0, "disagree": 0, "too_close_to_tell": 6}}, "TASK against r²SCAN": {"on_each_member's_sign": {"agree": 0, "disagree": 0, "too_close_to_tell": 4}, "on_each_pair's_order": {"agree": 0, "disagree": 0, "too_close_to_tell": 6}, "mean_difference": 0.25, "mean_absolute_difference_as_percent_of_the_mean_size": null, "mean_absolute_difference_in_changes_between_members_as_percent_of_their_mean_size": null}, "LAK against r²SCAN": {"on_each_member's_sign": {"agree": 0, "disagree": 0, "too_close_to_tell": 4}, "on_each_pair's_order": {"agree": 0, "disagree": 0, "too_close_to_tell": 6}, "mean_difference": -0.25, "mean_absolute_difference_as_percent_of_the_mean_size": null, "mean_absolute_difference_in_changes_between_members_as_percent_of_their_mean_size": null}, "HSE06 against r²SCAN": {"on_each_member's_sign": {"agree": 0, "disagree": 0, "too_close_to_tell": 3}, "on_each_pair's_order": {"agree": 0, "disagree": 0, "too_close_to_tell": 3}, "mean_difference": -2.33, "mean_absolute_difference_as_percent_of_the_mean_size": null, "mean_absolute_difference_in_changes_between_members_as_percent_of_their_mean_size": null}}}, {"quantity": "the rise of the vertical absorption edge with electrons, at the undoped lattice, in eV", "methods_and_checks": ["Plane-wave PAW calculations in VASP 6.6.1 (our patched build) of ordered supercells with the undoped lattice, on r²SCAN's structures (with rVV10 in a layered host), with no spin–orbit coupling. Our own script unfolds their bands onto the host's. None of these functionals has the carriers' dynamical screening, which narrows a real doped crystal's gap, and only the hybrid has part of their exchange. The rise of the absorption edge, or of the Fermi level over the valence edge, missed our check: for 10 donors in oxides and GaN, HSE06's was always above the measured one, by a median of 0.24 eV, or 82%, and the meta-GGAs' by 0.23 to 0.29 eV. It had the right order in 39 of the 41 pairs of one lab's samples that differ by over 0.05 eV."], "members": [{"member": "2.08% of the Sn sites (5.7×10²⁰ cm⁻³)", "r²SCAN": 0.939, "TASK": 0.838, "LAK": 0.897}, {"member": "3.12% of the Sn sites (8.6×10²⁰ cm⁻³)", "HSE06": 1.116, "r²SCAN": 1.157, "TASK": 1.034, "LAK": 1.109}, {"member": "4.17% of the Sn sites (1.1×10²¹ cm⁻³)", "note": "In HSE06, r²SCAN, TASK and LAK its effect on the Fermi level is uncertain.", "HSE06": 1.301, "r²SCAN": 1.349, "TASK": 1.217, "LAK": 1.298}, {"member": "6.25% of the Sn sites (1.7×10²¹ cm⁻³)", "HSE06": 1.526, "r²SCAN": 1.593, "TASK": 1.433, "LAK": 1.54}], "agreement": {"margin": 0.03, "all methods": {"on_each_member's_sign": {"agree": 4, "disagree": 0}, "on_each_pair's_order": {"agree": 6, "disagree": 0}}, "TASK against r²SCAN": {"on_each_member's_sign": {"agree": 4, "disagree": 0}, "on_each_pair's_order": {"agree": 6, "disagree": 0}, "mean_difference": -0.129, "mean_absolute_difference_as_percent_of_the_mean_size": 10.2, "mean_absolute_difference_in_changes_between_members_as_percent_of_their_mean_size": 8.6}, "LAK against r²SCAN": {"on_each_member's_sign": {"agree": 4, "disagree": 0}, "on_each_pair's_order": {"agree": 6, "disagree": 0}, "mean_difference": -0.0485, "mean_absolute_difference_as_percent_of_the_mean_size": 3.9, "mean_absolute_difference_in_changes_between_members_as_percent_of_their_mean_size": 1.7}, "HSE06 against r²SCAN": {"on_each_member's_sign": {"agree": 3, "disagree": 0}, "on_each_pair's_order": {"agree": 3, "disagree": 0}, "mean_difference": -0.052, "mean_absolute_difference_as_percent_of_the_mean_size": 3.8, "mean_absolute_difference_in_changes_between_members_as_percent_of_their_mean_size": 6.0}}}, {"quantity": "the lattice's mean linear strain over the dopants' density, in Å³", "methods_and_checks": ["r²SCAN in VASP 6.6.1 (our patched build): the stress of an ordered supercell, relaxed at the undoped lattice, over the host's stiffness. Against measured lattices, for 17 dopants in Si, Ge, diamond, GaAs, GaSb and two oxides, the median error in the strain over the dopants' density was 0.25 Å³, or 9%, with every sign right, which passed our check. In those oxides, Nb's in SrTiO₃ was 1% too large, and Sn's in In₂O₃ 37% too small. It has no layered host."], "members": [{"member": "2.08% of the Sn sites (5.7×10²⁰ cm⁻³)", "r²SCAN": 1.65}, {"member": "3.12% of the Sn sites (8.6×10²⁰ cm⁻³)", "r²SCAN": 1.62}, {"member": "4.17% of the Sn sites (1.1×10²¹ cm⁻³)", "note": "In HSE06, r²SCAN, TASK and LAK its effect on the Fermi level is uncertain.", "r²SCAN": 1.6}, {"member": "6.25% of the Sn sites (1.7×10²¹ cm⁻³)", "r²SCAN": 1.56}]}]}